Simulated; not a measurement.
{"formula": "Zn2Sn2Sb3P", "space_group": "C2", "property": "lattice thermal conductivity", "of": {"temperature_K": 600}, "method": {"name": "the phonons' Boltzmann equation with three-phonon, four-phonon and isotope scattering, and wave-like tunnelling between branches, on forces from r²SCAN+rVV10", "program": "The DFT code, phono3py 4.13 and FourPhonon 1.3, with our own scripts for the force constants", "known_error": "In our test of r²SCAN near 300 K on 44 crystals that are bonded in three dimensions, it lay typically 13% above single crystals' measured values and 50% above polycrystals', and one in ten was off by a factor of 2."}, "notes": ["Sb and P are ordered here on sites with like surroundings, over which a real sample may mix them at random. The conductivity is the ordered model's. Scattering by disorder is left out, so the disordered alloy's may be several times lower, above all where it mixes unlike masses.", "The conductivity is a mean over directions, for the perfect lattice as it is at 0 K, whether or not that survives to this temperature.", "The force constants were fitted to the forces in 178 randomly displaced supercells, with Born charges found by perturbation theory with r²SCAN.", "The strongest bonds set the cubic forces' share, which says little of a loosely held atom.", "The carriers' medians are weighted by the heat that each mode carries, and that of the free path needn't be the product of the other two. These medians follow whichever modes still carry the heat, so more scattering can raise them.", "Branches are counted from the lowest at each wavevector.", "The phonons' mesh has 1,210 wavevectors, and a listed mode's share of the heat is that of all its equivalent wavevectors together. The modes nearest Γ also stand for the longer waves that the mesh misses, so their shares, and those of the lowest frequencies, depend on the mesh. The four-phonon rates are sampled at random, so the lifetime and share of a mode that is scattered mostly that way can be far off.", "Tunnelling between branches is in the conductivity, and is left out of the shares of the heat and of the medians.", "The grains' walls are taken to scatter every phonon. The values by axis within one grain have the bulk crystal's tunnelling.", "An element's sites are numbered in the order in which the structure lists them.", "Wavevectors q are in the reciprocal axes of the conventional cell.", "The values leave out spin–orbit coupling.", "The remaining notes are on the crystal's structure and ground state.", "The ground state's two gaps alone don't show whether spin–orbit coupling has inverted the bands.", "With spin–orbit coupling a gap in r²SCAN+rVV10 is usually too narrow, unless the bands are inverted, so it needn't be nearer the real one than the gap without."], "caution": "The crystal's structure or ground state is in some doubt; see the notes after the results.", "values": {"conductivity_W_per_m_K": 4.7, "conductivity_by_axis_W_per_m_K": {"a": 4.5, "b": 4.9, "c": 4.7}, "isotopically_pure_conductivity_W_per_m_K": 4.8, "conductivity_in_100_nm_grains_W_per_m_K": 2.6, "conductivity_by_axis_within_one_100_nm_grain_W_per_m_K": {"a": 2.4, "b": 2.8, "c": 2.7}, "frequency_below_which_heat_is_carried_in_100_nm_grains_cm-1": {"50%": 45, "90%": 97}, "percent_of_heat_by_the_lowest_three_branches_in_100_nm_grains": 60, "lattice_thermal_diffusivity_mm2_per_s": 3.3, "isochoric_heat_capacity_MJ_per_m3_K": 1.43, "heat_carriers": {"median_free_path_nm": 83, "median_speed_km_per_s": 2.1, "median_lifetime_ps": 39, "percent_of_heat_capacity_that_carries_half_the_heat": 0.89}, "frequency_below_which_heat_is_carried_cm-1": {"50%": 35, "90%": 79}, "percent_of_heat_by_frequency_cm-1": {"0 to 20": 18, "20 to 30": 20, "30 to 40": 22, "40 to 50": 15, "50 to 60": 6, "60 to 70": 6, "70 to 80": 4, "80 to 90": 2, "90 to 100": 3, "over 100": 5}, "percent_of_heat_by_branch": {"1": 28, "2": 25, "3": 23, "4": 2, "5": 3, "6": 3, "7 to 24": 15}, "modes_that_carry_the_most_heat": [{"branch": 3, "at": "q = (1/5, 0, 0)", "equivalent_wavevectors": 2, "frequency_cm-1": 21, "speed_km_per_s": 3.8, "lifetime_ps": 130, "percent_of_heat": 2.3}, {"branch": 3, "at": "q = (0, 1/11, 0)", "equivalent_wavevectors": 2, "frequency_cm-1": 19, "speed_km_per_s": 3.8, "lifetime_ps": 140, "percent_of_heat": 2.3}, {"branch": 3, "at": "q = (1/5, 1/11, 0)", "equivalent_wavevectors": 4, "frequency_cm-1": 31, "speed_km_per_s": 4.0, "lifetime_ps": 62, "percent_of_heat": 2.0}, {"branch": 3, "at": "q = (0, 0, 1/11)", "equivalent_wavevectors": 2, "frequency_cm-1": 22, "speed_km_per_s": 4.0, "lifetime_ps": 100, "percent_of_heat": 1.9}, {"branch": 3, "at": "q = (0, 1/11, 1/11)", "equivalent_wavevectors": 4, "frequency_cm-1": 32, "speed_km_per_s": 4.1, "lifetime_ps": 55, "percent_of_heat": 1.9}, {"branch": 3, "at": "q = (1/5, 0, −1/11)", "equivalent_wavevectors": 2, "frequency_cm-1": 24, "speed_km_per_s": 4.0, "lifetime_ps": 90, "percent_of_heat": 1.8}, {"branch": 3, "at": "q = (1/5, 1/11, −1/11)", "equivalent_wavevectors": 4, "frequency_cm-1": 33, "speed_km_per_s": 4.2, "lifetime_ps": 43, "percent_of_heat": 1.5}, {"branch": 1, "at": "q = (0, 0, 1/11)", "equivalent_wavevectors": 2, "frequency_cm-1": 11, "speed_km_per_s": 2.4, "lifetime_ps": 220, "percent_of_heat": 1.5}], "heat_capacity_weighted_anharmonic_linewidth_percent_of_frequency": 2.1, "cubic_forces_at_classical_thermal_displacements_percent_of_harmonic": 26, "four_phonon_percent_of_heat_carrying_phonons_scattering": 21, "tunnelling_percent_of_conductivity": 2}, "structure": {"cell": {"a": 13.663, "b": 6.126, "c": 6.108, "beta": 116.38}, "sites": [["Zn", "4c", 0.1148, 0, 0.8399], ["Sn", "4c", 0.1212, 0.4611, 0.3856], ["Sb", "2a", 0, 0.7525, 0], ["Sb", "4c", 0.2494, 0.7282, 0.7824], ["P", "2b", 0, 0.2131, 0.5]], "relaxed_in": "r²SCAN+rVV10", "starting_structure": "a calculated one from the Open Quantum Materials Database"}, "ground_state": {"method": "r²SCAN+rVV10", "program": "dft", "energy_above_hull_meV_per_atom": 21, "magnetic_order": "none"}, "notes_on_the_results": {"notes": ["The conductivity would be 30% higher without four-phonon scattering, and unchanged in the relaxation-time approximation.", "Our own correction for the longest sound waves, which phono3py's mesh samples poorly, gives 12% of the conductivity.", "Tunnelling isn't calculated again for the mean values without four-phonon scattering, with one isotope of each element and in grains, but is held at 0.10 W/(m K).", "By the fitted force constants, the lowest optical mode at Γ is 52 cm⁻¹, with 45% of its kinetic energy on Sb (23% on Sb1 and 22% on Sb2), 30% on Sn and 23% on Zn; and the lowest mode of the waves that double the cell, at q = (1/2, 1/2, 1/2), is 39 cm⁻¹, with 56% of its kinetic energy on Sb (55% on Sb2), 29% on Sn and 15% on Zn. Under 40 cm⁻¹ the fit can be off by tens of cm⁻¹, and can hide a weak instability.", "A separate calculation of its harmonic spectrum, by frozen waves, found no imaginary mode at its own wavevectors.", "The remaining notes are on the crystal's structure and ground state.", "In r²SCAN+rVV10, a gap as narrow as this crystal's is often half the real one, or less."]}, "run_times": {"this_property": ["Drawing of randomly displaced supercells: 1 s on 4 vCPUs (AMD EPYC).", "r²SCAN+rVV10 single point, 90 runs: from 22 s (32 atoms, 16 k-points) to 3.4 min (40 atoms, 24 k-points) on 4 vCPUs, summing to 1.8 h.", "r²SCAN+rVV10 single point, 12 runs: from 3 s (32 atoms, 24 k-points) to 4 s (40 atoms, 36 k-points) on one H100 GPU, summing to 43 s.", "r²SCAN+rVV10 single point, 80 runs: from 12 s (24 atoms, 32 k-points) to 2.1 min (40 atoms, 3×3×3 k-mesh) on 16 vCPUs, summing to 35 min.", "r²SCAN DFPT permittivity and Born charges with their ground state (8 atoms, 200 k-points, further k-points of its own for the field's response): 23 min on 4 vCPUs (Intel Xeon Platinum 8375C).", "phono3py and FourPhonon, phonon Boltzmann transport with three-phonon scattering and randomly sampled four-phonon processes, after a fit of force constants to given forces (8 atoms, 1,210 three-phonon q-points): 5.2 min on 16 vCPUs (AMD EPYC).", "Together these used 19 vCPU-hours and 43 s of an H100."]}}